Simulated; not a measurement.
{"formula": "Ba3Zn3In2", "space_group": "Cmcm", "property": "electric field gradients and quadrupole couplings", "method": {"name": "r²SCAN", "program": "dft", "known_error": "In our tests on 74 crystals, none a known magnet or with a U, 83 quadrupole couplings lay typically 10% from the measured ones, but small ones can be far off, and in four salts with nearly degenerate d orbitals Fe's Mössbauer splittings were mostly 1.6 to 3 times too large."}, "notes": ["The gradients are for atoms at rest. Vzz is the tensor's principal value of largest size. A coupling is the size of eQVzz/h, for the isotope's tabulated quadrupole moment Q (Stone, IAEA, INDC(NDS)-0833, 2021). A site's number counts its element's sites in the structure's order.", "Spin–orbit coupling is left out, which can move the gradients at and beside In. In our tests it moved some heavy elements' by next to nothing, and Bi's in Bi₂Se₃ by over half.", "The gradients are those of the magnetic state, whose order, uneven filling of the orbitals or slight distortion can give a site a gradient or an asymmetry that the structure's symmetry forbids. Where it makes a site's atoms differ, the largest is given. An NQR line leaves out the hyperfine field of that order, which would split it."], "caution": "Some of these results are doubtful; see the notes after them.", "structure": {"cell": {"a": 5.092, "b": 11.85, "c": 16.538}, "sites": [["Ba", "4c", 0, 0.0847, 0.25], ["Ba", "8f", 0, 0.396, 0.1015], ["Zn", "4c", 0, 0.7841, 0.25], ["Zn", "8f", 0, 0.1106, 0.0345], ["In", "8f", 0, 0.3028, 0.5979]], "relaxed_in": "r²SCAN", "starting_structure": "a calculated one from the Alexandria database"}, "values": {"sites": {"Ba1": {"Vzz_1e21_V_per_m2": 6.06, "asymmetry": 0.25, "isotope": "137Ba", "quadrupole_coupling_size_MHz": 34.6, "highest_NQR_line_MHz": 17.5}, "Ba2": {"Vzz_1e21_V_per_m2": 6.64, "asymmetry": 0.06, "isotope": "137Ba", "quadrupole_coupling_size_MHz": 37.9, "highest_NQR_line_MHz": 18.9}, "Zn1": {"Vzz_1e21_V_per_m2": -6.17, "asymmetry": 0.27, "isotope": "67Zn", "quadrupole_coupling_size_MHz": 18.2, "highest_NQR_line_MHz": 5.38}, "Zn2": {"Vzz_1e21_V_per_m2": 2.12, "asymmetry": 0.33, "isotope": "67Zn", "quadrupole_coupling_size_MHz": 6.27, "highest_NQR_line_MHz": 1.84}, "In": {"Vzz_1e21_V_per_m2": -2.25, "asymmetry": 0.28, "Vzz_axis": "along a", "isotope": "115In", "quadrupole_coupling_size_MHz": 42.0, "highest_NQR_line_MHz": 6.96}}}, "ground_state": {"method": "r²SCAN", "program": "dft", "energy_above_hull_meV_per_atom": 62, "magnetic_order": "ferromagnetic", "kind_of_order_is_decided_in_this_method": false}, "notes_on_the_results": {"notes": ["By Löwdin's projections, In's p orbital along the axis of Vzz holds 0.95 electrons, and the two across it 0.91 each on average. These counts move charge from anions to cations, so they compare only between sites with like neighbours, and to about 0.03 electron. In our tests an imbalance of under 0.2 electron followed the gradient poorly.", "At Ba1, Ba2, Zn1 and Zn2, a coarser mesh of k-points may change the gradient by up to a quarter, or by 0.04 × 10²¹ V/m² where it is small.", "The remaining notes are on the crystal's structure and ground state.", "The magnetic order is undecided, since the lowest states are too close to rank with confidence. DFT often gives a metal weak moments that the real one lacks, so this one's may not be real."]}, "run_times": {"this_property": ["r²SCAN single point with electric field gradients, 2 runs (16 atoms, spin-polarised): 1.7 min (225 k-points) and 2.0 min (480 k-points) on 16 vCPUs.", "r²SCAN single point (16 atoms, 225 k-points, spin-polarised): 99 s on 16 vCPUs (Intel Xeon).", "Together these used 87 vCPU-minutes."]}}